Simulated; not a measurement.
{"property": "binding of a point defect to a dislocation", "host": "ZnTe", "host_structure": "zinc-blende", "dislocation": "perfect screw dislocation", "burgers_vector": "1/2⟨110⟩, 4.32 Å long", "line": "⟨110⟩", "form": "another bonding, which relaxed from the start 'glide set, reconstructed with a double period'", "defect": "interstitial Na", "series": ["Interstitials at the perfect screw dislocation (glide set) in ZnTe, by defect", "Interstitial Na at the dislocations of ZnTe, by dislocation"], "definition": "The defect's energy in the perfect crystal less that at its best place found at the core, each over the same cell without it, so that a positive value means attraction. The defect is defined by the atoms added and removed, and may take any shape. The main value has the Fermi level at the middle of each method's own gap, and on each side the charge that HSE06 makes stable there, among those found. The cores' own bands keep their filling.", "cell": "A periodic cell of 576 atoms, 17.3 Å long along the line, has two straight dislocations of opposite sign. Each lies 21 Å from the nearest other, and the cell was strained to cancel its mean stress, except along the line. They were begun undissociated, and the cell is too small for widely split partials. One dislocation takes the defect.", "method": "Plane-wave PAW DFT in our DFT code, at 0 K, with no vibrations or spin–orbit coupling. Every run has a cutoff of 330 eV (the middle of its fade, and below the program's default for many elements), with our DFT code's larger frozen core for Te, and Gaussian smearing of 0.01 eV. r²SCAN relaxed the structures, at its own lattice. The values in HSE06 and a dielectric-dependent r²SCAN hybrid (12.7% exact exchange, which is 1/ε∞ in r²SCAN) are single points on those. Each supercell's energy follows our DFT code's search for lower electronic states, magnetic ones included. The reference is a perfect supercell of 576 atoms with the same length along the line. Forces are under 0.02 eV/Å, at the k-point (¼, ¼, ¼). Charged cells have Kumagai and Oba's correction, with r²SCAN's static permittivity (a mean of 10.5), and the two cells are aligned by the potential at the atoms farthest from the cores. A charge counts only where our own test finds its carriers bound to the defect, and not spread through the cell or along a core. A carrier that only a hybrid's own relaxation would trap is missed.", "search": "At the core the learned potential PET-MAD made 96 relaxations, from unlike hollows and other places and from random leaps. At each charge of the main search another learned potential relaxed 76 starts. In 320 more in all, the interstitial had changed places with a near atom. DFT relaxed 41 structures: the lowest of those, and at other charges its own lowest and some with a bond opened. The perfect crystal was searched likewise, with 17 in DFT.", "known_errors": "This kind of calculation missed its small check against measurements. In Si, r²SCAN binds neutral O 44% and neutral B 90% more strongly than measured, and neutral Au 53% more weakly, though measurements average over sites. A weaker check of sites, mostly against images of nitride alloys, passed with 9 of 10: in eight cases in GaN, AlN and diamond (four from one experiment) r²SCAN puts the solute on the observed side of the core, as its size alone would, and in GaN it picks the dislocation that gathers more Al, but not the one that gathers more Mg. Binding energies in other hosts, and the charge levels, are unchecked. In 15 repeats, a cell with 1.8 times the atoms changed r²SCAN's binding by 0.025 eV (3%) on average, and by up to 0.08 eV (20%) for a charged dopant in GaAs. In 5, a longer line changed it by 0.016 eV (1%) on average. In 29 random cases, two searches from different seeds, one twice as wide and neither with exchanges of atoms, gave main values within 0.05 eV in 25. For a vacancy and an interstitial in SiC they differed by 0.6 and 0.7 eV (19 and 66%). In 6 cases the energy at some charge differed by over 0.1 eV, so the other charges and the levels are less sure. On 67 bindings in 14 semiconductors, r²SCAN in VASP differed by 0.024 eV (2%) on average, and at most by 0.18 eV (43%), for Cu in InP. That leaves out five in which VASP ended in another spin state, and those in which it gave no value. In 58 tests of r²SCAN, PBEsol and RPBE on small cells, these settings gave forces within 0.5% of those at 600 eV with the default cores.", "doubts": ["Some of these results are doubtful; see the notes after them."], "charge": {"at_the_core": 1, "in_the_perfect_crystal": 1}, "binding_energy_eV": {"r²SCAN": 0.61, "HSE06": 0.6, "dielectric-dependent r²SCAN hybrid": 0.63}, "agreement": "All find attraction. They span 0.03 eV, or 5% of their mean size.", "by_charge": {"+3": {"r²SCAN at the core": "5 Zn + 6 Te at 3.05–3.72 Å, 0.0 μB, but not stable while the clean core is neutral, so the core itself may hold these carriers", "r²SCAN in the perfect crystal": "leaves holes in a band"}, "+2": {"r²SCAN at the core": "5 Zn + 5 Te at 3.03–3.67 Å, 1.0 μB", "r²SCAN in the perfect crystal": "leaves holes in a band"}, "+1": {"r²SCAN at the core": "5 Te + 4 Zn at 2.93–3.54 Å, 0.0 μB", "r²SCAN in the perfect crystal": "4 Zn + 6 Te at 2.83–3.09 Å, 0.0 μB", "binding_eV": {"r²SCAN": 0.61, "HSE06": 0.6}}, "0": {"r²SCAN at the core": "5 Te + 2 Zn at 2.98–3.63 Å, 1.0 μB", "r²SCAN in the perfect crystal": "4 Te + 1 Zn at 2.74–3.01 Å, 1.0 μB, and metastable, as freeing carriers to a band gains 0.75 eV"}, "−1": {"r²SCAN at the core": "5 Te + 3 Zn at 3.01–3.59 Å, 0.0 μB", "r²SCAN in the perfect crystal": "4 Te + 1 Zn at 2.79–2.96 Å, 0.0 μB, and metastable, as freeing carriers to a band gains 0.32 eV"}, "−2": {"r²SCAN at the core": "5 Te + 3 Zn at 3.02–3.58 Å, 1.0 μB, but not stable while the clean core is neutral, so the core itself may hold these carriers", "r²SCAN in the perfect crystal": "leaves electrons in a band"}, "−3": {"r²SCAN at the core": "5 Te + 3 Zn at 3.01–3.59 Å, 0.0 μB, but not stable while the clean core is neutral, so the core itself may hold these carriers", "r²SCAN in the perfect crystal": "leaves electrons in a band"}}, "charge_levels": {"about": "Transitions between the charges that count, in eV above the perfect crystal's valence edge, so with no shallow, hydrogen-like ones. HSE06 has only the charges that r²SCAN makes stable, or nearly so, in or near its gap, at the core or in the crystal. The core's are given only within the window in which the clean core stays neutral, as judged by the clean array's bands and by opening or forming a bond to trap two carriers, with like trials of one. Here it's narrowed by a deeper trap, which separate runs found by relaxing a guest's charged form without the guest.", "r²SCAN": {"crystal's_gap": 1.8, "in_the_perfect_crystal": "none found", "window": [0.12, 1.45], "at_the_core": {"+2/+1": 0.27, "+1/−1": 1.05}, "binding_eV_with_the_Fermi_level_at_the_window's_ends": [0.76, 1.41]}, "HSE06": {"crystal's_gap": 2.24, "in_the_perfect_crystal": "none found", "window": [0.3, 1.84], "at_the_core": {"+2/+1": 0.46, "+1/−1": 1.42}, "binding_eV_with_the_Fermi_level_at_the_window's_ends": [0.78, 1.44]}}, "by_place": {"about": "r²SCAN's binding at each unlike place that it relaxed, with the charge +1 there and in the perfect crystal.", "columns": ["x from the core's middle (Å)", "y", "the clean site's volume (% over the crystal's)", "nearest atoms", "binding (eV)"], "rows": [[4.8, 0.8, -0.1, "5 Te + 4 Zn at 2.93–3.54 Å", 0.61], [4.1, 1.0, 0.4, "6 Te + 4 Zn at 2.97–3.53 Å", 0.55], [-0.7, -2.0, 5.1, "6 Te + 4 Zn at 2.95–3.61 Å", 0.52], [0.5, 1.2, 6.5, "5 Te + 4 Zn at 2.93–3.34 Å", 0.43], [-1.7, 0.3, 5.9, "4 Te + 3 Zn at 2.97–3.45 Å", 0.36], [4.8, -1.2, -0.7, "4 Te + 5 Zn at 2.84–3.51 Å", 0.22]]}, "structures_in_r²SCAN": {"about": "Of the main states. Atoms are given in Å from the guest, with z along the line, and at the core y normal to {111}. The crystal's nearest neighbours are 2.65 Å apart. An interstitial's clean site is the six nearest atoms of the clean cell. A Löwdin charge depends on its basis, and suits only a comparison of the two places.", "clean_core": {"period_ang": 4.32, "in_8.65_ang_of_line": {"rings_of_3_4_5_or_7_atoms": {}, "atoms_without_their_four_usual_neighbours": {"Te bonded to 3 Zn": 2, "Zn bonded to 3 Te": 2}}, "shortest_and_longest_bonds_ang": {"Zn–Te": [2.5, 2.8]}, "least_and_greatest_bond_angle_deg": [86, 134]}, "at_the_core": {"ang_from_the_core's_middle": 4.9, "clean_site's_Voronoi_volume_percent_over_the_crystal's": -0.1, "electron's_potential_energy_at_the_clean_site_over_the_far_atoms'_eV": 0.12, "nearest_atoms": "5 Te + 4 Zn at 2.93–3.54 Å", "host_atoms_that_moved_over_0.3_bonds": 2, "Lowdin_charge_e": 0.58, "moment_added_to_the_cell_muB": 0.0, "charge_correction_eV": 0.06, "atoms": ["Na 0.00 0.00 0.00", "Te -0.42 -1.77 -2.30", "Te -0.47 -1.74 2.37", "Zn -2.67 -0.68 1.32", "Te 1.79 1.97 -1.53", "Zn 2.00 -0.77 -2.21", "Zn 0.49 2.95 0.78", "Zn 1.95 -0.74 2.34", "Te -2.12 2.02 1.15", "Te 3.19 -1.55 0.06", "Te 1.75 1.93 2.83", "Te -3.85 -1.47 -0.89", "Te -2.01 1.88 -3.32", "Zn -3.29 2.86 -1.05", "Zn -0.40 -4.24 1.65", "Zn 0.46 2.84 -3.62", "Zn -1.84 -0.74 -4.19"]}, "in_the_perfect_crystal": {"nearest_atoms": "4 Zn + 6 Te at 2.83–3.09 Å", "host_atoms_that_moved_over_0.3_bonds": 0, "Lowdin_charge_e": 0.57, "moment_added_to_the_cell_muB": 0.0, "charge_correction_eV": 0.07, "atoms": ["Na 0.00 0.00 0.00", "Zn 1.33 -0.94 -2.31", "Zn 1.34 -0.95 2.31", "Zn -2.67 -0.94 0.00", "Zn 0.00 2.83 0.00", "Te -1.26 -1.78 2.18", "Te -2.52 1.78 0.00", "Te 1.26 1.78 2.18", "Te -1.26 -1.78 -2.18", "Te 1.26 1.78 -2.18", "Te 2.52 -1.78 0.00"]}}, "notes_on_the_results": {"doubts": ["Atoms over two bonds from the defect moved by up to 1.3 Å, so the core has shifted or been rebuilt, and the value holds for one defect in each 17 Å of line."]}, "run_times": ["r²SCAN relaxation of the host alone in the dipole's cell, with a search for lower electronic states, in our DFT code (576 atoms): 56 s on one H100.", "a search of a defect's sites and shapes, with the learned potential PET-MAD, 2 runs (576 atoms): 333 to 462 s each on 16 vCPUs (AMD EPYC).", "r²SCAN relaxation of the defect in the dipole's cell, with a search for lower electronic states, in our DFT code, 41 runs (577 atoms): 54 to 298 s each on one H100.", "relaxations with a learned potential, and not DFT, 21 runs (577 atoms): 3 to 32 s each on one shared H100.", "r²SCAN relaxation of the host after the guest has left, in the dipole's cell, with a search for lower electronic states, in our DFT code, 15 runs (576 atoms): 55 to 85 s each on one H100.", "HSE06 single point of the defect in the dipole's cell, with a search for lower electronic states, in our DFT code, 7 runs (577 atoms): 119 to 140 s each on one H100.", "HSE06 single point of the host alone in the dipole's cell, with a search for lower electronic states, in our DFT code (576 atoms): 124 s on one H100.", "r²SCAN relaxation of carriers that the clean core traps, in the dipole's cell, with a search for lower electronic states, in our DFT code, 8 runs (576 atoms): 65 to 171 s each on one H100.", "HSE06 single point of carriers that the clean core traps, in the dipole's cell, with a search for lower electronic states, in our DFT code (576 atoms): 128 s on one H100.", "dielectric-dependent r²SCAN hybrid single point of the defect in the dipole's cell, with a search for lower electronic states, in our DFT code (577 atoms): 190 s on one H100.", "dielectric-dependent r²SCAN hybrid single point of the host alone in the dipole's cell, with a search for lower electronic states, in our DFT code (576 atoms): 191 s on one H100.", "r²SCAN relaxation of the host alone in the perfect supercell, with a search for lower electronic states, in our DFT code (576 atoms): 49 s on one H100.", "r²SCAN relaxation of the defect in the perfect supercell, with a search for lower electronic states, in our DFT code, 17 runs (577 atoms): 52 to 91 s each on one H100.", "HSE06 single point of the defect in the perfect supercell, with a search for lower electronic states, in our DFT code, 2 runs (577 atoms): 132 to 142 s each on one H100.", "HSE06 single point of the host alone in the perfect supercell, with a search for lower electronic states, in our DFT code (576 atoms): 127 s on one H100.", "dielectric-dependent r²SCAN hybrid single point of the defect in the perfect supercell, with a search for lower electronic states, in our DFT code (577 atoms): 183 s on one H100.", "dielectric-dependent r²SCAN hybrid single point of the host alone in the perfect supercell, with a search for lower electronic states, in our DFT code (576 atoms): 191 s on one H100."]}